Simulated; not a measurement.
{"material": "amorphous SiO₂/largely crystalline HfO₂ with an oxide layer of 75% Ba and 25% Ga", "family": "dipole layers between amorphous silica and largely crystalline hafnia", "design": {"dopant": "Ba", "codopant": "Ga", "share": 25}, "added_cations_1e14_per_cm2": {"Ba": 5.44, "Ga": 1.81}, "method": "Learned potentials made this structure. NEP89 quenched the two films, and PET-MAD relaxed them, and then, with every mass set to 25 u, melted the middle of the stack at 5000 K, held it at 3200 K for 4.5 ps, cooled it to 1400 K in 9 ps and then to 100 K, and relaxed it. r²SCAN at 500 eV (PAW, Γ point, dipole correction) then relaxed it for up to 12 steps, towards 0.12 eV/Å. Atoms tagged 0 stayed where the potentials put them, and those tagged 2 moved as one body. The undoped stacks' and crystalline oxides' values were calculated beforehand in the DFT code, with the same PAW files. A threshold shift is the vacuum step of a blank, which is the same stack with a layer of HfO₂, less this stack's.", "check_against_measurements": "This method missed its check: for six elements, differences between mean shifts were 0.32 V off, where 0.25 was allowed and predicting no change gives 0.44. That supports a large change's direction, and not its size. The other quantities are unchecked. No measured shift was compared for Ba. No measured shift was compared for Ga.", "limits": "There is no silicon channel, gate metal or fixed charge, and the layer was put at the interface by hand. The potentials have no explicit long-range electrostatics. PET-MAD's energies favour large dipoles more than r²SCAN's do, so it probably exaggerates differences between layers. The slab's free faces can set its gap. The melt's height is fixed by an assumed volume for each oxide, which the added thickness mostly repeats.", "note": "This is one small glass. Its step scatters from glass to glass by 0.6 to 1.2 V, depending on the layer, so only the mean of many is a prediction. A state's shares are as the DFT code divides it among the atoms, and another division would give other shares.", "zero_of_the_shifts": "The blank only adds HfO₂ to HfO₂, which should shift nothing, yet its vacuum step lies 0.26 ± 0.05 V from that of the stack with no layer, for an unknown cause. So the zero of these shifts is unsure by about that much, and those from the blank were mostly more negative than the measured ones.", "threshold_shift_of_all_cells_V": {"mean": -0.986, "standard_error": 0.088, "cells": 128, "mean_from_the_stack_with_no_layer": -0.721}, "r2SCAN": {"vacuum_step_hafnia_less_silica_eV": 0.293, "slab_gap_eV": 3.824, "highest_filled_state_shares": {"O": 0.95, "Si": 0.01, "Hf": 0.04, "Ba": 0.0, "Ga": 0.0}, "lowest_empty_state_shares": {"O": 0.7, "Si": 0.25, "Hf": 0.0, "Ba": 0.04, "Ga": 0.0}, "threshold_shift_V": -1.919, "largest_force_left_eV_per_angstrom": 0.054, "dopants": {"Ba": {"effective_coordination_number": 5.49, "oxygen_bond_angstrom": 2.712, "share_of_its_oxygens_on_Si": 0.77, "share_of_its_oxygens_on_Hf": 0.3}, "Ga": {"effective_coordination_number": 3.94, "oxygen_bond_angstrom": 1.86, "share_of_its_oxygens_on_Si": 0.62, "share_of_its_oxygens_on_Hf": 0.38}}, "Si_O_Si_bridges": 41, "oxygens_on_one_Si": 14, "O_O_bonds": 0}, "structure_from_the_learned_potentials": {"cell_angstrom": [10.5, 10.5, 30.0], "elements": "O Si O O O O O O O O O O O Si Si Si O O Si Si O O O O Si Si O Si Si O Si O Si O O O O Si O Si Si O O O Si O O O O O Si O O O O O O O Si O Si O Si O O Si Si Si Si O O O O Hf O O O Hf O O O Hf O O Hf O O Hf Hf O O Hf O O O O Hf O O O O Hf Hf O Hf O Hf Hf O Hf O O O Hf O O Hf O O Hf O O O Hf Hf O Hf O O O O Hf Hf O O Hf O O O O O Hf O O O Ba Ga Ba Ga Ba O O O O O Ba O O O Ba Ba", "tags": "10011000111011110011001000001110011011000111110101101001111000011100110012112122211122112221111112212122222121121222112122112111221221122111222111111111111111111", "positions_angstrom": [[9.219, 8.8, 10.243], [8.002, 7.991, 6.365], [7.133, 3.147, 7.736], [7.847, 6.568, 9.888], [5.657, 3.458, 14.638], [8.863, 3.274, 5.828], [6.727, 7.056, 5.978], [1.797, 2.548, 8.815], [1.509, 4.29, 13.527], [6.955, 3.59, 16.912], [5.013, 5.815, 10.339], [3.029, 1.208, 6.901], [10.216, 6.264, 14.8], [0.07, 9.638, 10.711], [0.42, 1.492, 12.271], [5.468, 3.817, 16.257], [7.755, 9.486, 5.703], [6.931, 1.698, 5.479], [8.785, 2.423, 14.054], [5.782, 10.063, 12.465], [6.109, 5.636, 8.111], [7.339, 0.576, 7.839], [0.208, 2.444, 10.902], [2.779, 5.827, 8.716], [5.842, 5.8, 6.524], [6.678, 1.872, 8.606], [9.803, 2.257, 8.284], [6.895, 0.259, 6.28], [4.537, 8.928, 9.813], [5.927, 3.741, 12.041], [5.656, 4.618, 13.47], [10.271, 7.116, 8.496], [10.006, 3.238, 6.965], [7.076, 9.195, 12.287], [8.215, 2.513, 12.505], [5.298, 10.439, 6.283], [10.356, 1.947, 13.722], [6.826, 2.403, 11.762], [10.113, 4.796, 7.411], [2.876, 5.554, 7.117], [8.895, 7.682, 9.154], [6.998, 2.174, 10.145], [10.083, 0.125, 11.933], [2.043, 6.854, 13.561], [1.139, 7.062, 14.996], [0.924, 8.627, 15.165], [8.03, 8.326, 7.949], [9.006, 3.919, 14.607], [1.516, 6.285, 6.532], [4.972, 9.895, 13.828], [2.526, 5.411, 13.0], [4.183, 9.732, 8.448], [1.104, 8.609, 11.238], [0.881, 2.665, 6.316], [4.234, 6.1, 6.393], [2.569, 5.468, 11.314], [4.078, 5.056, 13.291], [5.841, 8.065, 9.396], [3.41, 6.247, 10.16], [3.01, 3.944, 6.923], [10.464, 6.344, 7.072], [6.355, 4.455, 5.708], [4.367, 0.51, 7.486], [8.068, 1.332, 14.959], [0.497, 0.217, 9.499], [6.232, 6.503, 9.465], [2.219, 2.569, 7.235], [7.271, 3.165, 6.123], [0.393, 1.833, 9.411], [4.724, 9.864, 11.11], [9.401, 7.14, 6.066], [5.075, 1.674, 8.389], [5.383, 9.793, 19.166], [9.224, 10.125, 24.093], [2.456, 9.869, 19.238], [9.926, 10.145, 18.681], [5.723, 8.662, 22.7], [9.204, 6.0, 20.298], [2.224, 0.884, 22.513], [2.224, 3.41, 22.702], [7.474, 0.919, 24.469], [7.379, 8.578, 18.99], [5.693, 4.532, 18.924], [7.537, 4.773, 20.587], [7.473, 7.543, 22.99], [3.972, 6.169, 24.461], [5.848, 7.23, 18.874], [4.033, 3.298, 18.995], [2.224, 10.127, 24.094], [3.975, 8.977, 24.521], [9.222, 0.879, 22.51], [5.931, 0.781, 20.399], [7.552, 2.081, 20.819], [9.211, 2.199, 18.733], [2.082, 2.404, 18.906], [7.654, 10.088, 20.321], [7.449, 3.43, 19.006], [3.974, 0.919, 24.465], [2.224, 8.66, 22.702], [7.482, 7.278, 20.86], [5.724, 6.136, 22.508], [2.312, 5.858, 20.309], [3.974, 2.294, 22.994], [9.224, 3.405, 22.705], [5.724, 4.878, 24.09], [7.471, 3.729, 24.52], [3.972, 7.545, 22.991], [0.278, 3.487, 18.515], [7.473, 8.977, 24.516], [3.936, 8.385, 18.935], [3.98, 1.752, 20.726], [0.475, 3.726, 24.52], [9.009, 4.793, 18.528], [5.725, 10.128, 24.093], [9.225, 8.656, 22.702], [0.471, 6.167, 24.47], [9.343, 0.798, 20.313], [3.991, 7.287, 20.77], [9.227, 6.129, 22.509], [2.053, 0.968, 20.397], [2.218, 6.133, 22.511], [3.974, 3.728, 24.519], [0.561, 4.856, 20.036], [0.573, 8.684, 19.493], [0.473, 7.54, 22.995], [1.925, 6.094, 16.004], [5.752, 5.886, 20.413], [2.051, 7.37, 18.96], [0.474, 8.976, 24.521], [7.473, 6.17, 24.461], [5.856, 2.007, 18.882], [2.223, 4.877, 24.093], [7.472, 2.292, 22.995], [0.424, 7.25, 20.937], [2.98, 5.023, 18.409], [0.474, 2.291, 22.994], [5.724, 3.411, 22.699], [7.547, 9.131, 17.125], [5.044, 5.388, 16.248], [0.489, 10.076, 20.926], [5.726, 0.885, 22.512], [9.224, 4.876, 24.093], [0.472, 0.917, 24.465], [0.398, 2.125, 20.847], [0.483, 3.651, 16.603], [9.79, 10.41, 16.208], [3.483, 6.105, 16.939], [3.547, 2.647, 11.14], [0.278, 4.405, 14.956], [2.573, 9.375, 13.166], [3.911, 7.898, 17.077], [6.706, 5.785, 13.653], [3.398, 7.852, 10.228], [9.253, 7.556, 18.947], [4.347, 2.888, 16.95], [8.52, 7.31, 12.663], [5.886, 1.215, 12.275], [1.997, 1.255, 12.36], [3.919, 4.628, 20.702], [7.875, 5.946, 16.296], [5.882, 0.41, 16.112]]}, "structure_after_r2SCAN": {"cell_angstrom": [10.5, 10.5, 30.0], "elements": "O Si O O O O O O O O O O O Si Si Si O O Si Si O O O O Si Si O Si Si O Si O Si O O O O Si O Si Si O O O Si O O O O O Si O O O O O O O Si O Si O Si O O Si Si Si Si O O O O Hf O O O Hf O O O Hf O O Hf O O Hf Hf O O Hf O O O O Hf O O O O Hf Hf O Hf O Hf Hf O Hf O O O Hf O O Hf O O Hf O O O Hf Hf O Hf O O O O Hf Hf O O Hf O O O O O Hf O O O Ba Ga Ba Ga Ba O O O O O Ba O O O Ba Ba", "tags": "10011000111011110011001000001110011011000111110101101001111000011100110012112122211122112221111112212122222121121222112122112111221221122111222111111111111111111", "positions_angstrom": [[9.223, 8.818, 10.215], [8.002, 7.991, 6.365], [7.133, 3.147, 7.736], [7.86, 6.567, 9.877], [5.94, 3.543, 14.426], [8.863, 3.274, 5.828], [6.727, 7.056, 5.978], [1.797, 2.548, 8.815], [1.645, 4.273, 13.45], [7.28, 3.693, 16.697], [5.012, 5.842, 10.327], [3.029, 1.208, 6.901], [10.391, 6.251, 14.776], [0.076, 9.643, 10.701], [0.422, 1.481, 12.245], [5.788, 3.859, 16.054], [7.755, 9.486, 5.703], [6.931, 1.698, 5.479], [8.814, 2.483, 14.014], [5.836, 10.155, 12.427], [6.109, 5.636, 8.111], [7.339, 0.576, 7.839], [0.208, 2.451, 10.891], [2.779, 5.827, 8.716], [5.842, 5.8, 6.524], [6.678, 1.872, 8.606], [9.803, 2.257, 8.284], [6.895, 0.259, 6.28], [4.566, 8.942, 9.81], [6.027, 3.836, 11.87], [5.8, 4.723, 13.298], [10.271, 7.116, 8.496], [10.006, 3.238, 6.965], [7.167, 9.349, 12.246], [8.252, 2.548, 12.464], [5.298, 10.439, 6.283], [10.383, 1.963, 13.686], [6.871, 2.453, 11.708], [10.113, 4.796, 7.411], [2.876, 5.554, 7.117], [8.895, 7.682, 9.154], [7.089, 2.147, 10.113], [10.065, 0.128, 11.909], [2.166, 6.871, 13.524], [1.289, 7.077, 14.977], [1.045, 8.644, 15.119], [8.03, 8.326, 7.949], [9.11, 3.98, 14.518], [1.516, 6.285, 6.532], [5.029, 9.97, 13.786], [2.627, 5.434, 12.96], [4.183, 9.732, 8.448], [1.082, 8.595, 11.247], [0.881, 2.665, 6.316], [4.234, 6.1, 6.393], [2.584, 5.5, 11.283], [4.187, 5.064, 13.187], [5.859, 8.07, 9.385], [3.421, 6.278, 10.141], [3.01, 3.944, 6.923], [10.464, 6.344, 7.072], [6.355, 4.455, 5.708], [4.367, 0.51, 7.486], [8.107, 1.385, 14.911], [0.509, 0.219, 9.491], [6.245, 6.507, 9.469], [2.219, 2.569, 7.235], [7.271, 3.165, 6.123], [0.398, 1.835, 9.408], [4.775, 9.883, 11.091], [9.401, 7.14, 6.066], [5.075, 1.674, 8.389], [5.789, 9.815, 18.937], [9.631, 10.153, 23.852], [2.878, 9.897, 19.004], [10.258, 10.13, 18.474], [6.13, 8.69, 22.459], [9.614, 6.008, 20.065], [2.631, 0.913, 22.272], [2.632, 3.438, 22.46], [7.881, 0.947, 24.228], [7.79, 8.6, 18.806], [6.072, 4.548, 18.72], [7.936, 4.8, 20.344], [7.88, 7.571, 22.748], [4.379, 6.197, 24.22], [6.265, 7.237, 18.625], [4.417, 3.319, 18.796], [2.631, 10.155, 23.853], [4.382, 9.005, 24.28], [9.629, 0.907, 22.269], [6.33, 0.819, 20.167], [7.942, 2.113, 20.574], [9.581, 2.186, 18.49], [2.486, 2.412, 18.68], [8.038, 10.122, 20.115], [7.835, 3.457, 18.759], [4.381, 0.947, 24.223], [2.631, 8.688, 22.461], [7.878, 7.31, 20.618], [6.132, 6.164, 22.267], [2.703, 5.883, 20.096], [4.381, 2.322, 22.753], [9.631, 3.433, 22.464], [6.131, 4.906, 23.849], [7.878, 3.757, 24.278], [4.379, 7.574, 22.75], [0.652, 3.474, 18.344], [7.88, 9.005, 24.275], [4.344, 8.408, 18.717], [4.386, 1.78, 20.486], [0.882, 3.754, 24.278], [9.417, 4.793, 18.306], [6.132, 10.156, 23.852], [9.632, 8.684, 22.46], [0.878, 6.195, 24.228], [9.729, 0.814, 20.093], [4.404, 7.313, 20.533], [9.634, 6.157, 22.268], [2.456, 0.986, 20.163], [2.625, 6.162, 22.27], [4.381, 3.756, 24.278], [0.955, 4.872, 19.838], [0.977, 8.702, 19.246], [0.88, 7.568, 22.754], [2.146, 6.177, 15.975], [6.149, 5.907, 20.188], [2.474, 7.392, 18.732], [0.881, 9.004, 24.28], [7.88, 6.198, 24.22], [6.254, 2.011, 18.623], [2.63, 4.906, 23.852], [7.88, 2.32, 22.754], [0.835, 7.282, 20.687], [3.356, 5.038, 18.214], [0.881, 2.319, 22.752], [6.131, 3.439, 22.458], [7.891, 9.066, 16.898], [5.315, 5.421, 16.044], [0.898, 10.101, 20.674], [6.133, 0.913, 22.271], [9.631, 4.905, 23.852], [0.879, 0.945, 24.224], [0.788, 2.154, 20.577], [0.8, 3.539, 16.412], [9.995, 10.573, 16.07], [3.782, 6.17, 16.765], [3.539, 2.732, 11.255], [0.391, 4.379, 14.865], [2.665, 9.383, 13.14], [4.302, 7.958, 16.842], [6.796, 5.942, 13.408], [3.408, 7.882, 10.206], [9.646, 7.553, 18.715], [4.697, 2.901, 16.744], [8.648, 7.462, 12.658], [5.864, 1.313, 12.211], [1.993, 1.213, 12.308], [4.306, 4.647, 20.495], [8.008, 6.161, 16.222], [6.004, 0.319, 16.101]]}, "run_times": ["melt and quench of 2 cells with the learned potential PET-MAD, 64 runs (161 atoms): 2,061 to 5,702 s each on 4 vCPUs (AMD EPYC, Intel Xeon).", "r²SCAN relaxation, 128 runs (161 atoms): 118 to 1,322 s each on 16 vCPUs (AMD EPYC, Intel Xeon).", "HSE06 single point, 4 runs (161 atoms): 533 to 965 s each on 16 vCPUs (AMD EPYC, Intel Xeon)."]}